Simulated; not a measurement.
{"formula": "KSrP", "space_group": "Pnma", "property": "band gap", "method": {"name": "HSE06, without phonons or spin–orbit coupling, but for the values that name the coupling", "program": "dft", "known_error": "In our tests on 150 semiconductors to which it gave 1 to 4 eV, HSE06 missed the measured gap by 0.3 eV on average, and was up to about 1 eV too narrow in ionic ones."}, "notes": ["HSE06's band edges were sought on its k-mesh, at points where the ground state's bands lie at or near their edges, and where its own levels pointed to a narrower gap. So a place that symmetry doesn't fix is usually taken from those bands, and is only rough.", "Coordinates of k are in the reciprocal axes of the conventional cell."], "caution": "The crystal's structure or ground state is in some doubt; see the notes after the results.", "structure": {"cell": {"a": 10.328, "b": 5.214, "c": 7.466}, "sites": [["K", "4c", 0.0973, 0.25, 0.0407], ["Sr", "4c", 0.139, 0.25, 0.534], ["P", "4c", 0.3674, 0.25, 0.8031]], "relaxed_in": "r²SCAN+rVV10", "starting_structure": "a calculated one from the Alexandria database"}, "values": {"band_gap_eV": 1.96, "gap_type": "indirect", "valence_top_at": "near k = (0, 0.47, 0)", "conduction_bottom_at": "Γ", "least_direct_gap_eV": 2.03, "least_direct_gap_at": "Γ", "band_gap_with_spin_orbit_eV": 1.96}, "ground_state": {"method": "r²SCAN+rVV10", "program": "dft", "energy_above_hull_meV_per_atom": 27, "band_gap_eV": 1.64, "magnetic_order": "none"}, "notes_on_the_results": {"notes": ["Spin–orbit coupling doesn't change the gap in r²SCAN on this structure, and so is taken not to change HSE06's.", "The remaining notes are on the crystal's structure and ground state.", "The crystal lies 27 meV per atom above another structure of this formula, one from OQMD in space group Pnma too but with its atoms arranged differently."]}, "run_times": {"this_property": ["HSE06 single point with band energies (12 atoms, 45 k-points, bands at 9 k-points): 49 s on 16 vCPUs (Intel Xeon).", "r²SCAN single point, 2 runs (12 atoms): 9 s (45 k-points) and 15 s (96 k-points) on 4 vCPUs (Intel Xeon).", "r²SCAN single point with band energies (12 atoms, 45 k-points, bands at 52 k-points): 4 s on 16 vCPUs (AMD EPYC).", "r²SCAN single point with band energies, 2 runs (12 atoms, 45 k-points): 16 s (bands at 21 k-points) and 19 s (bands at 19 k-points) on 4 vCPUs (Intel Xeon).", "r²SCAN+SOC single point with band energies (12 atoms, 45 k-points, with a search for the band edges over many further k-points): 16 s on 16 vCPUs (Intel Xeon).", "Together these used 22 vCPU-minutes.", "Of these, the runs added for a study of the band edges with spin–orbit coupling (methods run: r²SCAN, r²SCAN+SOC) used 9.3 vCPU-minutes.", "A calculation may also rest on runs that weren't added for it."]}}